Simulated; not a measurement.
{"step": "CH3C(CH2)NH2* → CH3C(CH)NH2* + H*", "face": "CoSi₂(110)", "about": "Part of a network of reactions for the thermal atomic layer deposition of CoSi2 on itself. The slab was cut from the crystal at rev-vdW-DF2's lattice (a = 5.349 Å), and is 7.6 Å thick, with its lowest 60% of atoms held and Co and Si outermost. In rev-vdW-DF2 its surface energy is 16% above that of the lowest face that was tried, (111), at chemical potentials midway between those of the film's equilibria with its two neighbouring solids. In rev-vdW-DF2's tests of this slab with Cl, CO and an adatom, a finer k-mesh than the energies' moved an energy of adsorption by up to 0.03 eV (1.8%), a wider cell (where the site was the same) by 0.02 eV (1.3%), and more held layers by 0.03 eV (1.8%), where the percentages are of those energies' mean size.", "method": "Plane-wave PAW DFT in our DFT code. rev-vdW-DF2 made the structures and vibrations, from starts that learned potentials proposed, and r²SCAN+rVV10, optB88-vdW and RPBE are single points on those structures. optB88-vdW is close kin to rev-vdW-DF2, so their agreement shows little, and RPBE has no dispersion, so it binds large fragments too weakly. A star marks what is adsorbed. Each fragment is alone in its cell on a clean face, where a film that grows is crowded and rough. Energies are electronic, with no zero-point energy unless they say so. The slab is Co30Si60, with its lowest 54 atoms held, in a cell of 1.21 nm² by 25 Å, with a dipole correction. Its k-mesh is 2×2 shifted for structures and 3×3 shifted for energies, which are extrapolated from a Gaussian smearing of 0.2 eV. Each energy had a search for lower electronic states. rev-vdW-DF2's also tested for a magnet, and the other methods have spin only where it found one. Wavenumbers are with the slab held still, so by the reduced mass the stretch of a bond to one of its atoms is too low, by up to about half where that atom is much the lighter. Reactants and products are each at their lowest found, and apart, from runs that aren't among those timed here. Free molecules and solids were relaxed in rev-vdW-DF2 too, in cells and meshes of their own, and each method has one cutoff for them and the slab. Atoms count as bonded within 1.22 times the sum of their covalent radii plus 0.1 Å, and hollows of different stacking aren't told apart.", "search": "The learned potential PET-MAD began 18 scans and 40 guesses with the bonds half made, and refined the lowest, which it also tried at 24 other places. Another learned potential climbed from 32 copies of the lowest tops. DFT tried 3 of the lowest paths, and a lower one may exist. Moves between sites and conformers are taken to be faster than the step. One calculator jumped between all these structures, which is the likely cause of any warning on its trajectory's energy.", "known_errors": ["Against 15 barriers of small molecules on Ru, Rh, Ir and NiAl, derived from measurements (three are those of functionals that match molecular beams, one of them RPBE), the mean absolute error was 0.41 eV (46% of the mean size) in rev-vdW-DF2, 0.50 (55%) in r²SCAN+rVV10, 0.35 (39%) in optB88-vdW and 0.16 (18%) in RPBE. On average rev-vdW-DF2 put the 7 from the gas 0.56 eV (77%) too low, the 5 splittings on the surface 0.29 eV (31%) too low and the 3 recombinations 0.28 eV (22%) too high. In rev-vdW-DF2, 29 differences between them of over 0.2 eV (0.87 on average) were 58% off, and 86% had the right sign. So rev-vdW-DF2 missed our pass mark (0.2 eV and 25%, with differences under 50% off and 85% right in sign). RPBE met it. Trends between faces are barely tested. No measured case had a halogen, a precursor or a large ligand, or was on Mo or a silicide.", "A random 162 steps were searched again on PET-MAD alone, about three times as hard and from another seed. In rev-vdW-DF2 its top was over 0.1 eV lower (about 14% of a typical barrier) in 24, and that much higher in 11. Only 10 of the lower ones were converged saddles that lead to the products, and those were at most 0.5 eV lower.", "As a test of the program alone, VASP made r²SCAN+rVV10 single points on the same structures for 1099 steps of smaller fragments without spin. Its barriers differed from our DFT code's by a mean 0.004 eV (0.6% of their mean size), and by at most 0.03."], "outcome": "The top is a saddle that was converged on DFT's forces, with a negative curvature along its mode. DFT relaxations from its two sides gave the structures before and after it. Those could stop at 0.05 eV/Å, so either may be a shelf and no true minimum.", "top_above_the_reactants_eV": {"rev-vdW-DF2": 1.05, "r²SCAN+rVV10": 1.02, "optB88-vdW": 1.22, "RPBE": 1.32, "range": "0.30 eV, 26% of their mean size (0.20 eV without RPBE)"}, "top_above_the_free_molecule_eV": {"rev-vdW-DF2": -0.62, "r²SCAN+rVV10": -0.88, "optB88-vdW": -0.53, "RPBE": 0.66, "range": "1.54 eV, 229% of their mean size (0.35 eV without RPBE)", "signs": "differ, but only by RPBE's"}, "reaction_energy_eV": {"rev-vdW-DF2": 0.14, "r²SCAN+rVV10": -0.08, "optB88-vdW": 0.29, "RPBE": 0.27, "range": "0.37 eV, 190% of their mean size (0.37 eV without RPBE)", "signs": "differ"}, "rates": {"about": "By transition-state theory, at kT/h over the highest in free energy of the top and the two sides, with no tunnelling, diffusion or count of equivalent paths. Where two fragments meet, a constant is per site, and is to be multiplied by both coverages. The adsorbate's atoms vibrate harmonically on a rigid slab, with imaginary modes and those under 50 cm⁻¹ raised to that, which understates the entropy of what is loosely bound.", "°C": [200, 300, 400], "forward": {"rev-vdW-DF2_zero_point_change_to_the_top_eV": -0.15, "rev-vdW-DF2_prefactor_over_the_top_at_300_°C_per_s": "4.4e+12", "log10_rate_constant_per_s": {"rev-vdW-DF2": [2.9, 4.7, 5.9], "r²SCAN+rVV10": [3.3, 5.0, 6.2], "optB88-vdW": [1.2, 3.2, 4.7], "RPBE": [0.1, 2.3, 3.9], "range": [3.2, 2.7, 2.3], "range_without_RPBE": [2.1, 1.8, 1.5]}}, "backward": {"rev-vdW-DF2_zero_point_change_to_the_top_eV": -0.04, "rev-vdW-DF2_prefactor_over_the_top_at_300_°C_per_s": "6.3e+12", "log10_rate_constant_per_s": {"rev-vdW-DF2": [3.5, 5.1, 6.3], "r²SCAN+rVV10": [1.5, 3.5, 4.9], "optB88-vdW": [3.4, 5.1, 6.3], "RPBE": [2.0, 3.9, 5.3], "range": [2.0, 1.6, 1.4], "range_without_RPBE": [2.0, 1.6, 1.4]}}, "from_the_gas": {"about": "Of an ideal gas that is trapped at every collision, and then either leaves or takes this step, on 15 sites a nm².", "collisions_per_site_and_s_at_10_Pa": [11000.0, 9700.0, 9000.0], "log10_chance_per_collision": {"rev-vdW-DF2": [0.0, -0.4, -1.0], "r²SCAN+rVV10": [0.0, 0.0, 0.0], "optB88-vdW": [-0.2, -1.0, -1.6], "RPBE": [-12.5, -11.4, -10.5], "range": [12.5, 11.4, 10.5], "range_without_RPBE": [0.2, 1.0, 1.6]}}}, "in_rev-vdW-DF2": {"apart": {"CH3C(CH2)NH2*": "C to 1 Si (×2); N to 1 Co", "CH3C(CH)NH2*": "C to 1 Co and 1 Si; C to 1 Co; N to 1 Si", "H*": "H to 1 Co and 1 Si"}, "along_the_path": {"before": {"eV_against_the_top_on_the_structures_mesh": -0.43, "parting_C1–H3_Å": 1.14, "bonded": "C to 1 Co and 1 Si; C to 1 Si; N to 1 Si"}, "top": {"eV_against_the_top_on_the_structures_mesh": 0.0, "parting_C1–H3_Å": 1.69, "bonded": "C to 1 Co and 1 Si; H to 1 Co; C to 1 Si; N to 1 Si"}, "after": {"eV_against_the_top_on_the_structures_mesh": -0.37, "parting_C1–H3_Å": 2.73, "bonded": "C to 1 Co and 1 Si; H to 1 Co and 1 Si; C to 1 Si; N to 1 Si"}}, "at_the_top": {"bonds_to_the_slab_Å": {"C1–Si(s)": [1.94], "C1–Co(s)": [2.04], "H3–Co(s)": [1.5], "C4–Si(s)": [1.97], "N9–Si(s)": [2.0]}, "own_bonds_Å": {"C1–C4": 1.54, "C4–C5": 1.53, "C4–N9": 1.51}, "bader_charge_e": -1.44, "bader_charges_e": {"C1": -0.76, "C4": -0.27, "C5": 0.02, "N9": -1.18}, "work_function_eV": {"clean": 5.09, "with_it": 4.25}, "d_band_centre_of_the_bonded_atoms_when_clean_eV": -1.17, "largest_move_of_a_slab_atom_Å": 0.26, "wavenumbers_cm-1": "762i 141 181 200 274 280 371 400 455 498 544 612 649 792 912 968 987 1030 1061 1110 1186 1207 1358 1429 1437 1510 1938 2908 2924 2976 3013 3163 3329", "structure_Å": "C1 0.00 0.00 1.46; H2 0.03 0.50 2.44; H3 1.68 0.15 1.53; C4 -0.07 -1.53 1.60; C5 0.66 -2.00 2.85; H6 0.19 -1.57 3.76; H7 1.72 -1.68 2.83; H8 0.66 -3.10 2.93; N9 -1.46 -2.12 1.62; H10 -1.56 -2.79 2.40; H11 -2.17 -1.38 1.75; Co(s) 1.46 0.22 0.04; Si(s) -0.69 1.26 0.15; Si(s) 0.83 -2.13 -0.06; Si(s) -1.99 -3.03 -0.08"}}, "notes": ["No barrier was sought between the gas and its adsorbed state."], "run_times": ["a search for a fragment's poses with the learned potential PET-MAD (101 atoms): 914 s on 16 vCPUs (Intel Xeon).", "a search for a step's saddles with the learned potential PET-MAD (101 atoms): 1,054 s on 16 vCPUs (Intel Xeon).", "rev-vdW-DF2 search for a saddle and its ends in our DFT code, with the learned potential PET-MAD choosing the steps (101 atoms): 656 s on 16 vCPUs (AMD EPYC).", "rev-vdW-DF2 relaxation of a slab in our DFT code (90 atoms): 25 s on 16 vCPUs (AMD EPYC).", "rev-vdW-DF2 single point on a slab in our DFT code, with a search for lower electronic states, 3 runs (90 to 101 atoms): 59 to 470 s each on 16 vCPUs (AMD EPYC, Intel Xeon).", "r²SCAN+rVV10 single point on a slab in our DFT code, with a search for lower electronic states, 2 runs (90 to 101 atoms): 132 to 246 s each on 16 vCPUs (AMD EPYC, Intel Xeon).", "optB88-vdW single point on a slab in our DFT code, with a search for lower electronic states, 2 runs (90 to 101 atoms): 42 to 154 s each on 16 vCPUs (Intel Xeon).", "RPBE single point on a slab in our DFT code, with a search for lower electronic states, 2 runs (90 to 101 atoms): 38 to 78 s each on 16 vCPUs (AMD EPYC, Intel Xeon).", "searches for saddles and their ends with a learned potential, and not DFT (101 atoms): 25 s on one shared H100.", "rev-vdW-DF2 force constants of an adsorbate by finite differences in our DFT code, 2 runs (101 atoms): 976 to 1,226 s each on 16 vCPUs (Intel Xeon)."]}